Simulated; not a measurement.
{"formula": "ZnAlON", "space_group": "Pmc2_1", "property": "band gap under pressure", "method": {"name": "r²SCAN, from cells of slightly less and more volume with the shape and atoms relaxed, at 0 K", "program": "dft", "known_error": "In our tests of r²SCAN on nine mostly stiff crystals without moments, the gap's dE/d ln V was on average 1.0 eV from the measured one and its dE/dP 7 meV per GPa, though a soft crystal's error per GPa can be many times that."}, "notes": ["The remaining notes are on the crystal's structure and ground state.", "The gap of an oxide of Zn, Cd, In or tetravalent Sn in r²SCAN is often half the real one."], "structure": {"cell": {"a": 3.146, "b": 5.514, "c": 5.084}, "sites": [["Zn", "2a", 0, 0.1504, 0], ["Al", "2b", 0.5, 0.3352, 0.4872], ["O", "2b", 0.5, 0.3609, 0.8456], ["N", "2a", 0, 0.1899, 0.3849]], "relaxed_in": "r²SCAN", "starting_structure": "a calculated one from the Open Quantum Materials Database"}, "values": {"gap_slope_with_pressure_meV_per_GPa": 26.3, "gap_slope_with_log_volume_eV": -4.53, "least_direct_gap_slope_with_log_volume_eV": -4.87, "hydrostatic_bulk_modulus_GPa": 172}, "ground_state": {"method": "r²SCAN", "program": "dft", "energy_above_hull_meV_per_atom": 0, "band_gap_eV": 2.48, "magnetic_order": "none"}, "notes_on_the_results": {"notes": ["With 2% less and more volume (steps of 0.02 in ln V), and the shape and atoms relaxed, the pressure changes by +3.60 and −3.29 GPa, which is a bulk modulus of 172 GPa. Each 1% of volume changes a by 0.33%, b by 0.35% and c by 0.32%.", "The r²SCAN gap changes by +91 meV when squeezed and by −90 meV when stretched, so dE/d ln V is −4.53 eV and dE/dP is 26.3 meV per GPa.", "The least direct gap changes by +98 meV when squeezed and by −97 meV when stretched, so its dE/d ln V is −4.87 eV and its dE/dP is 28.3 meV per GPa."]}, "run_times": {"this_property": ["r²SCAN relaxation in a fixed cell, 6 runs (8 atoms, 450 k-points): from 7 s (1 step) to 13 s (5 steps) on 16 vCPUs (AMD EPYC), summing to 55 s.", "r²SCAN single point with band energies, 3 runs (8 atoms, bands at 69 k-points): from 7 s to 9 s (both of those: 108 k-points) on 4 vCPUs (AMD EPYC), summing to 24 s.", "Together these used 16 vCPU-minutes."]}}